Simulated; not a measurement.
{"formula": "Cu2InGaO4", "space_group": "P-3m1", "property": "elastic stiffness", "method": {"name": "r²SCAN, from the stresses under strains of about 1% with the atoms relaxed, at 0 K", "program": "dft", "known_error": "In our tests of r²SCAN on semiconductors and insulators without moments, the bulk modulus was typically 6% from the measured one (167 crystals), and the shear modulus 4%, mostly too high (57)."}, "notes": ["The constants are the independent ones, in Voigt's notation, with x along a and y in the plane of a and b.", "The first three moduli are a polycrystal's, as Hill's means of Reuss's and Voigt's bounds, and they give the sound speeds and the Debye temperature. The hydrostatic bulk modulus is a single crystal's, in the limit of zero pressure. The minimum conductivity is Cahill's estimate of what vibrations alone would carry in the same solid fully disordered, at high temperature, and isn't the crystal's.", "An elastically stable crystal can still have unstable vibrations.", "The remaining notes are on the crystal's structure and ground state.", "r²SCAN binds monovalent Cu in oxides too weakly against divalent Cu and the metal, by about 0.1 eV for each Cu atom in our test against measurement. So it makes Cu₂O unstable against CuO and Cu, though the real one is stable.", "r²SCAN puts Cu's and Ag's filled d levels too high, so such a compound's gap is typically 0.8 to 1.5 eV too narrow, and can close."], "caution": "Some of these results are doubtful; see the notes after them.", "values": {"bulk_modulus_GPa": 152, "shear_modulus_GPa": 46.8, "young_modulus_GPa": 127, "poisson_ratio": 0.36, "elastically_stable": true, "elastic_constants_GPa": {"C11": 201, "C12": 92.0, "C13": 111, "C33": 427, "C44": 24.5, "C14": -3.9}, "density_g_per_cm3": 6.36, "hydrostatic_bulk_modulus_GPa": 143, "bulk_modulus_bounds_GPa": [143, 162], "shear_modulus_bounds_GPa": [38.7, 55.0], "universal_anisotropy_index": 2.2, "bulk_over_shear_modulus": 3.25, "young_moduli_along_x_y_z_GPa": [148, 148, 343], "linear_compressibilities_along_x_y_z_per_TPa": [3.15, 3.15, 0.7], "longitudinal_sound_speed_km_per_s": 5.81, "transverse_sound_speed_km_per_s": 2.71, "mean_sound_speed_km_per_s": 3.06, "debye_temperature_K": 395, "minimum_lattice_thermal_conductivity_W_per_m_K": 1.2}, "structure": {"cell": {"a": 3.132, "c": 11.548}, "sites": [["Cu", "2d", "1/3", "2/3", 0.2584], ["In", "1a", 0, 0, 0], ["Ga", "1b", 0, 0, 0.5], ["O", "2d", "1/3", "2/3", 0.0992], ["O", "2d", "1/3", "2/3", 0.4177]], "relaxed_in": "r²SCAN", "starting_structure": "a calculated one from the Open Quantum Materials Database"}, "ground_state": {"method": "r²SCAN", "program": "dft", "energy_above_hull_meV_per_atom": 66, "magnetic_order": "none"}, "notes_on_the_results": {"notes": ["The crystal is so anisotropic that its polycrystal's shear modulus, and what follows from that, is only a rough guide."]}, "run_times": {"this_property": ["r²SCAN relaxation in a fixed cell for the elastic constants, 5 runs (8 atoms, 676 k-points): from 7 s (2 steps) to 15 s (3 steps) on 16 vCPUs (AMD EPYC), summing to 62 s."]}}